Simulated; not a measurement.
{"step": "SiH3Br* → SiH3* + Br*", "face": "NbSi₂(10-12)", "about": "Part of a network of reactions for the thermal atomic layer deposition of NbSi2 on itself. The slab was cut from the crystal at rev-vdW-DF2's lattice (a = 4.810, c = 6.607 Å), and is 7.6 Å thick, with its lowest 52% of atoms held and Si outermost. In rev-vdW-DF2 it had the lowest surface energy, by only 1 to 3%, of 24 endings of 6 low-index faces that aren't polar, each in its smallest cell, at chemical potentials midway between those of the film's equilibria with its two neighbouring solids. In rev-vdW-DF2's tests of this slab with Cl, CO and an adatom, a finer k-mesh than the energies' moved an energy of adsorption by up to 0.006 eV (0.5%), a wider cell (where the site was the same) by 0.01 eV (1.0%), and more held layers by 0.03 eV (2.5%), where the percentages are of those energies' mean size.", "method": "Plane-wave PAW DFT in our DFT code. rev-vdW-DF2 made the structures and vibrations, from starts that learned potentials proposed, and r²SCAN+rVV10, optB88-vdW and RPBE are single points on those structures. optB88-vdW is close kin to rev-vdW-DF2, so their agreement shows little, and RPBE has no dispersion, so it binds large fragments too weakly. A star marks what is adsorbed. Each fragment is alone in its cell on a clean face, where a film that grows is crowded and rough. Energies are electronic, with no zero-point energy unless they say so. The slab is Nb27Si60, with its lowest 45 atoms held, in a cell of 1.53 nm² by 22.5 Å, with a dipole correction. Its k-mesh is 2×2 shifted for structures and 3×3 shifted for energies, which are extrapolated from a Gaussian smearing of 0.2 eV. Each energy had a search for lower electronic states. rev-vdW-DF2's also tested for a magnet, and the other methods have spin only where it found one. Wavenumbers are with the slab held still, so by the reduced mass the stretch of a bond to one of its atoms is too low, by up to about half where that atom is much the lighter. Reactants and products are each at their lowest found, and apart, from runs that aren't among those timed here. For a metal complex that any cycle doses, a whole silane, H2, O2, O3 and N2O, that is only among the forms in which it lands from the gas. Free molecules and solids were relaxed in rev-vdW-DF2 too, in cells and meshes of their own, and each method has one cutoff for them and the slab. Atoms count as bonded within 1.22 times the sum of their covalent radii plus 0.1 Å, and hollows of different stacking aren't told apart.", "search": "The learned potential PET-MAD began 18 scans and 40 guesses with the bonds half made, and refined the lowest, which it also tried at 24 other places. Another learned potential climbed from 32 copies of the lowest tops. DFT tried 3 of the lowest paths, and a lower one may exist. Moves between sites and conformers are taken to be faster than the step. One calculator jumped between all these structures, which is the likely cause of any warning on its trajectory's energy.", "known_errors": ["Against 15 barriers of small molecules on Ru, Rh, Ir and NiAl, derived from measurements (three are those of functionals that match molecular beams, one of them RPBE), the mean absolute error was 0.41 eV (46% of the mean size) in rev-vdW-DF2, 0.50 (55%) in r²SCAN+rVV10, 0.35 (39%) in optB88-vdW and 0.16 (18%) in RPBE. On average rev-vdW-DF2 put the 7 from the gas 0.56 eV (77%) too low, the 5 splittings on the surface 0.29 eV (31%) too low and the 3 recombinations 0.28 eV (22%) too high. In rev-vdW-DF2, 29 differences between them of over 0.2 eV (0.87 on average) were 58% off, and 86% had the right sign. So rev-vdW-DF2 missed our pass mark (0.2 eV and 25%, with differences under 50% off and 85% right in sign). RPBE met it. Trends between faces are barely tested. No measured case had a halogen, a precursor or a large ligand, or was on Mo or a silicide.", "A random 162 steps were searched again on PET-MAD alone, about three times as hard and from another seed. In rev-vdW-DF2 its top was over 0.1 eV lower (about 14% of a typical barrier) in 24, and that much higher in 11. Only 10 of the lower ones were converged saddles that lead to the products, and those were at most 0.5 eV lower.", "As a test of the program alone, VASP made r²SCAN+rVV10 single points on the same structures for 1099 steps of smaller fragments without spin. Its barriers differed from our DFT code's by a mean 0.004 eV (0.6% of their mean size), and by at most 0.03."], "outcome": "The top is a saddle that was converged on DFT's forces, with a negative curvature along its mode. DFT relaxations from its two sides gave the structures before and after it. Those could stop at 0.05 eV/Å, so either may be a shelf and no true minimum.", "top_above_the_reactants_eV": {"rev-vdW-DF2": 0.1, "r²SCAN+rVV10": 0.09, "optB88-vdW": 0.14, "RPBE": 0.14, "range": "0.05 eV, 43% of their mean size (0.05 eV without RPBE)"}, "top_above_the_free_molecule_eV": {"rev-vdW-DF2": -0.91, "r²SCAN+rVV10": -0.94, "optB88-vdW": -0.71, "RPBE": -0.09, "range": "0.85 eV, 128% of their mean size (0.23 eV without RPBE)", "signs": "agree"}, "reaction_energy_eV": {"rev-vdW-DF2": -0.74, "r²SCAN+rVV10": -0.86, "optB88-vdW": -0.84, "RPBE": -0.64, "range": "0.22 eV, 29% of their mean size (0.12 eV without RPBE)", "signs": "agree"}, "rates": {"about": "By transition-state theory, at kT/h over the highest in free energy of the top and the two sides, with no tunnelling, diffusion or count of equivalent paths. Where two fragments meet, a constant is per site, and is to be multiplied by both coverages. The adsorbate's atoms vibrate harmonically on a rigid slab, with imaginary modes and those under 50 cm⁻¹ raised to that, which understates the entropy of what is loosely bound.", "°C": [200, 300, 400], "forward": {"rev-vdW-DF2_zero_point_change_to_the_top_eV": -0.02, "rev-vdW-DF2_prefactor_over_the_top_at_300_°C_per_s": "2.3e+12", "log10_rate_constant_per_s": {"rev-vdW-DF2": [11.5, 11.7, 11.8], "r²SCAN+rVV10": [11.6, 11.8, 11.9], "optB88-vdW": [11.1, 11.3, 11.5], "RPBE": [11.1, 11.3, 11.5], "range": [0.5, 0.5, 0.4], "range_without_RPBE": [0.5, 0.5, 0.4]}}, "backward": {"rev-vdW-DF2_zero_point_change_to_the_top_eV": -0.03, "rev-vdW-DF2_prefactor_over_the_top_at_300_°C_per_s": "2.4e+12", "log10_rate_constant_per_s": {"rev-vdW-DF2": [3.8, 5.3, 6.3], "r²SCAN+rVV10": [2.7, 4.4, 5.6], "optB88-vdW": [2.3, 4.1, 5.3], "RPBE": [4.5, 5.9, 6.8], "range": [2.2, 1.8, 1.5], "range_without_RPBE": [1.5, 1.2, 1.0]}}, "from_the_gas": {"about": "Of an ideal gas that is trapped at every collision, and then either leaves or takes this step, on 15 sites a nm².", "collisions_per_site_and_s_at_10_Pa": [7700.0, 7000.0, 6400.0], "log10_chance_per_collision": {"rev-vdW-DF2": [0.0, 0.0, 0.0], "r²SCAN+rVV10": [0.0, 0.0, 0.0], "optB88-vdW": [0.0, 0.0, 0.0], "RPBE": [-3.5, -3.6, -3.6], "range": [3.5, 3.6, 3.6], "range_without_RPBE": [0.0, 0.0, 0.0]}}}, "in_rev-vdW-DF2": {"apart": {"SiH3Br*": "Si to 2 Nb and 1 Si; H to 1 Nb (×2)", "Br*": "Br to 1 Nb and 1 Si", "SiH3*": "Si to 1 Nb and 1 Si; H to 1 Nb"}, "along_the_path": {"before": {"eV_against_the_top_on_the_structures_mesh": -0.09, "parting_Si1–Br5_Å": 2.31, "bonded": "Si to 2 Nb and 1 Si; H to 1 Nb (×2)"}, "top": {"eV_against_the_top_on_the_structures_mesh": 0.0, "parting_Si1–Br5_Å": 2.67, "bonded": "Si to 2 Nb and 1 Si; H to 1 Nb (×2); Br to 1 Si"}, "after": {"eV_against_the_top_on_the_structures_mesh": -0.82, "parting_Si1–Br5_Å": 4.29, "bonded": "Si to 2 Nb and 2 Si; H to 1 Nb (×2); Br to 1 Nb and 1 Si"}}, "at_the_top": {"bonds_to_the_slab_Å": {"Si1–Nb(s)": [2.59, 2.6], "Si1–Si(s)": [2.72], "H3–Nb(s)": [1.92], "H4–Nb(s)": [1.91], "Br5–Si(s)": [2.49]}, "own_bonds_Å": {"Si1–H2": 1.49, "Si1–H3": 1.68, "Si1–H4": 1.72, "Si1–Br5": 2.67}, "bader_charge_e": -0.75, "bader_charges_e": {"Si1": 1.48, "H2": -0.62, "H3": -0.56, "H4": -0.51, "Br5": -0.54}, "work_function_eV": {"clean": 4.98, "with_it": 4.87}, "d_band_centre_of_the_bonded_atoms_when_clean_eV": 0.62, "largest_move_of_a_slab_atom_Å": 0.13, "wavenumbers_cm-1": "76i 52 95 155 164 303 552 571 624 689 959 1190 1399 1435 2166", "structure_Å": "Si1 0.00 0.00 1.12; H2 -0.78 -0.22 2.36; H3 1.16 -1.21 1.24; H4 -0.38 1.65 0.80; Br5 1.97 1.24 2.43; Nb(s) -0.17 1.36 -1.07; Nb(s) 1.19 -1.49 -0.65; Si(s) 2.29 0.92 -0.01"}}, "doubts": ["Some of these results are doubtful; see the notes after them."], "notes_on_the_results": {"doubts": ["On PET-MAD the molecule broke as it landed in 8 of 40 tries, so it probably also has a faster way to split than this one."]}, "run_times": ["a search for a fragment's poses with the learned potential PET-MAD (92 atoms): 276 s on 16 vCPUs (AMD EPYC).", "a search for a step's saddles with the learned potential PET-MAD (92 atoms): 603 s on 16 vCPUs (Intel Xeon).", "rev-vdW-DF2 search for a saddle and its ends in our DFT code, with the learned potential PET-MAD choosing the steps, 2 runs (92 atoms): 274 to 1,239 s each on 16 vCPUs (AMD EPYC, Intel Xeon).", "rev-vdW-DF2 relaxation of a slab in our DFT code (87 atoms): 33 s on 16 vCPUs (AMD EPYC).", "rev-vdW-DF2 single point on a slab in our DFT code, with a search for lower electronic states, 3 runs (87 to 92 atoms): 16 to 188 s each on 16 vCPUs (AMD EPYC).", "r²SCAN+rVV10 single point on a slab in our DFT code, with a search for lower electronic states, 2 runs (87 to 92 atoms): 126 to 147 s each on 16 vCPUs (AMD EPYC).", "optB88-vdW single point on a slab in our DFT code, with a search for lower electronic states, 2 runs (87 to 92 atoms): 36 to 82 s each on 16 vCPUs (AMD EPYC, Intel Xeon).", "RPBE single point on a slab in our DFT code, with a search for lower electronic states, 2 runs (87 to 92 atoms): 31 to 44 s each on 16 vCPUs (AMD EPYC).", "searches for saddles and their ends with a learned potential, and not DFT (92 atoms): 23 s on one shared H100.", "rev-vdW-DF2 force constants of an adsorbate by finite differences in our DFT code (92 atoms): 659 s on 16 vCPUs (AMD EPYC)."]}